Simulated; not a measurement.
{"formula": "CuAg7", "space_group": "R-3m", "property": "relaxed structure and formation energy", "method": {"name": "r²SCAN", "program": "dft", "known_error": "On alloys and other crystals with few anions or none in our tests, it missed measured formation enthalpies by 0.05 eV per atom and volumes by 1.5% on average. Its competing phases and elements may have used any of our builds. Put on one zero, their energies agreed within 0.13 meV per atom in nine of ten, but about one magnetic run in fifty ended in another state."}, "notes": ["A learned potential took the relaxation's first steps, and DFT finished it. No distortion of lower symmetry was looked for, except any that an order of spins or orbitals brings, so the crystal may be unstable against one.", "The hull is built from a list of measured and predicted phases of these elements, in the same method. Most of those were relaxed by a learned potential and then loosely by DFT, which in a few left the potential's cell as it was.", "In our tests the cohesive energies of 22 transition metals missed by 0.4 eV per atom on average, and a compound carries its elements' errors in proportion.", "The states at the Fermi level are averaged over about 0.1 eV.", "A label such as Ag1 counts that element's sites, in the structure's order.", "The formation energy is relative to fcc Cu and fcc Ag."], "caution": "Some of these results are doubtful; see the notes after them.", "structure": {"cell": {"a": 2.878, "c": 55.514}, "sites": [["Cu", "3a", 0, 0, 0], ["Ag", "3b", 0, 0, 0.5], ["Ag", "6c", 0, 0, 0.1237], ["Ag", "6c", 0, 0, 0.2526], ["Ag", "6c", 0, 0, 0.3711]], "relaxed_in": "r²SCAN", "before_relaxation": {"source": "a calculated one from the Open Quantum Materials Database", "space_group": "R-3m", "cell": {"a": 2.902, "c": 56.94}, "sites": [["Cu", "3a", 0, 0, 0], ["Ag", "3b", 0, 0, 0.5], ["Ag", "6c", 0, 0, 0.1241], ["Ag", "6c", 0, 0, 0.2519], ["Ag", "6c", 0, 0, 0.372]]}}, "values": {"formation_energy_eV_per_atom": 0.043, "energy_above_hull_meV_per_atom": 43, "cohesive_energy_eV_per_atom": 2.95, "band_gap_eV": 0.0, "states_at_fermi_level_per_eV_per_atom": 0.26, "unenhanced_sommerfeld_coefficient_mJ_per_K2_per_mol_of_atoms": 0.61, "density_g_per_cm3": 10.24, "volume_Å3_per_atom": 16.6, "magnetic_order": "none", "dimensions_of_bonding": 3, "is_polar": false, "nearest_neighbours_Å": {"Cu–Ag": 2.67, "Ag–Ag": 2.88}, "neighbours": {"Cu": "6 Ag at 2.67 Å and 6 Cu at 2.88 Å [cuboctahedron]", "Ag1": "12 Ag (6 at 2.88 and 6 at 2.91 Å) [cuboctahedron]", "Ag2": "12 Ag (6 at 2.88 and 6 at 2.91 Å) [cuboctahedron]", "Ag3": "12 Ag (6 at 2.88 and 6 at 2.91 Å) [cuboctahedron]", "Ag4": "3 Cu at 2.67 Å and 9 Ag (6 at 2.88 and 3 at 2.91 Å) [cuboctahedron]"}, "lowest_mixture_of_other_formulas": [{"formula": "Ag", "share_of_atoms": 0.875}, {"formula": "Cu", "share_of_atoms": 0.125}], "energy_above_that_mixture_meV_per_atom": 43}, "notes_on_the_results": {"notes": ["Another structure of this formula, one from OQMD in space group P4/mmm, lies 10 meV per atom below the crystal. That structure has a formation energy of 0.032 eV per atom and 16.6 Å³ per atom, and is listed with 8 atoms in its primitive cell. On its own mesh of k-points, that structure's gap is zero in r²SCAN.", "No lower state came from starting with parallel spins."]}, "run_times": {"relaxation_and_ground_state": ["The learned potential PET-MAD, first guess at the structure, which DFT may not use (8 atoms): 9 s on 4 vCPUs (Intel Xeon).", "r²SCAN single point, 5 runs (8 atoms): from 9 s (64 k-points, spin-polarised) to 21 s (784 k-points) on 4 vCPUs (Intel Xeon), summing to 78 s.", "r²SCAN relaxation (8 atoms, 361 k-points, 7 steps): 5 s on 16 vCPUs (AMD EPYC).", "r²SCAN single point with band energies (8 atoms, 400 k-points, bands at 179 k-points): 13 s on 16 vCPUs (Intel Xeon).", "Together these used 11 vCPU-minutes."]}}